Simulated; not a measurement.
{"formula": "CaCuVTe3", "space_group": "P2_1/m", "property": "lattice thermal conductivity", "of": {"temperature_K": 600}, "method": {"name": "the phonons' Boltzmann equation with three-phonon, four-phonon and isotope scattering but none by electrons or spins, and wave-like tunnelling between branches, on forces from r²SCAN+rVV10", "program": "The DFT code, phono3py 4.13 and FourPhonon 1.3, with our own scripts for the force constants", "known_error": "In our tests near 300 K, some in PBEsol, crystals that were too anharmonic for this method or had imaginary modes came out at 0.3 to 4 times the measured value."}, "notes": ["The crystal is taken as perfectly ordered, and any mixing of its elements on one kind of site, as in a solid solution, would usually lower the conductivity, and greatly if their masses differ widely.", "The forces are those of the ferromagnetic state that was calculated, at 0 K. Heat that the spins carry is left out, and so is their scattering of phonons. That scattering would lower the lattice's part, above all where the spins are disordered. In r²SCAN+rVV10 the crystal has no gap, or one of under 0.1 eV. Heat that electrons carry, which is most of a good metal's, is left out, and so is their scattering of phonons. In our test, InAs, InSb and black phosphorus, whose calculated gaps are under 0.1 eV, came within 13% of their measured conductivities. Cu, TiC and θ-TaN came within 15% of the lattice's part in published calculations that have that scattering, but W was 4 times as high. Al was about 2 to 3.5 times as high as published even without it. TiN, HfN, TaC and NbC, which were checked for their high values, were 4 to 9 times as high as published lattice parts.", "An element's sites are numbered in the order in which the structure lists them.", "The supercells' electrons are smeared by 0.2 eV, which weakens any anomaly that comes from the Fermi surface.", "Wavevectors q are in the reciprocal axes of the conventional cell.", "The values leave out spin–orbit coupling.", "The remaining notes are on the crystal's structure and ground state.", "r²SCAN+rVV10 can give a metal moments that are too large, or that the real one lacks, and can choose the wrong order."], "caution": "Some of these results are doubtful; see the notes after them.", "structure": {"cell": {"a": 8.059, "b": 4.083, "c": 9.47, "beta": 104.55}, "sites": [["Ca", "2e", 0.2051, 0.25, 0.2582], ["Cu", "2e", 0.0762, 0.25, 0.5825], ["V", "2e", 0.6807, 0.25, 0.1701], ["Te", "2e", 0.0967, 0.25, 0.8603], ["Te", "2e", 0.564, 0.25, 0.86], ["Te", "2e", 0.7399, 0.25, 0.4691]], "relaxed_in": "r²SCAN+rVV10", "starting_structure": "a calculated one from the Open Quantum Materials Database"}, "values": {"conductivity_W_per_m_K": null}, "ground_state": {"method": "r²SCAN+rVV10", "program": "dft", "energy_above_hull_meV_per_atom": 82, "magnetic_order": "ferromagnetic"}, "notes_on_the_results": {"notes": ["The conductivity isn't settled, since in displacements as large as thermal motion's at 600 K the cubic forces are 33.6% of the harmonic ones, and we trust force constants of the lattice at rest only up to 30%. The fitted force constants give no imaginary phonon.", "Its phonons' widths are on average 10.1% of their frequencies, where we trust this perturbation theory only up to 8%. Without four-phonon scattering, whose calculated rates are unsure once they are so high, the mean width would be 6.3%. The solution itself came to 0.60 W/(m K), as a mean over directions. That and the figures below may be far off, and count as no values. In our tests, crystals that were too anharmonic mostly came out at 0.4 to 0.9 times their measured conductivities, but CuI at 4 times. The force constants were fitted to the forces in 118 randomly displaced supercells, without the long-range forces of Born charges, which need a gap.", "By direction, the solution came to 0.47 W/(m K) along a, 0.88 along b and 0.43 along c, and its principal values are 0.41, 0.51 and 0.88. The lowest lies 25° from c.", "The heat capacity is 1.63 MJ/(m³ K). In displacements as large as classical thermal motion's, the cubic forces are 34% of the harmonic ones. The strongest bonds set that figure, which says little of a loosely held atom. Over all the modes, most of which carry little heat, the phonons' widths are on average 10.1% of their frequencies, and would be 6.3% without four-phonon scattering. Four-phonon collisions make 30% of the scattering of those that carry the heat.", "Half of the heat is carried by phonons below 31 cm⁻¹, and nine tenths below 98, in a spectrum that reaches 210. Half is carried by free paths of over 4.4 nm, in modes that hold 1.4% of the heat capacity. Half is carried by phonons that are faster than 1.6 km/s, and half by those that live longer than 2.9 ps. These medians follow whichever modes still carry the heat, so more scattering can raise them. Those figures are of the mean over directions. In the worst one, half of the heat is carried by modes that hold 0.16% of the heat capacity, and the carriers' velocities have a median component that way of 1.4 km/s, and their lifetimes a median of 6.7 ps. In the best, those are 1.8%, 1.3 km/s and 1.9 ps.", "By frequency, in steps of 20 cm⁻¹ from zero, the shares of the heat are 28, 31, 18, 8, 6 and 5%, with 4% above 120. By branch, counted from the lowest at each wavevector, the first 6 carry 25, 24, 16, 5, 6 and 3%, and the other 30 together 22%.", "These are the 8 modes with the largest shares of the heat on this mesh of 735 wavevectors, each with its number of equivalent wavevectors, its frequency, speed and lifetime, and their joint share: branch 3 at q = (0, 1/15, 0), ×2, 22 cm⁻¹, 3.9 km/s, 12 ps, 3.0%; branch 2 at q = (1/7, 1/15, 0), ×4, 17 cm⁻¹, 2.3 km/s, 17 ps, 2.6%; branch 1 at q = (1/7, 0, 0), ×2, 11 cm⁻¹, 1.9 km/s, 39 ps, 2.6%; branch 2 at q = (0, 0, 1/7), ×2, 9 cm⁻¹, 1.8 km/s, 48 ps, 2.4%; branch 3 at q = (0, 0, 1/7), ×2, 18 cm⁻¹, 3.4 km/s, 14 ps, 2.4%; branch 2 at q = (1/7, 1/15, −1/7), ×4, 16 cm⁻¹, 1.8 km/s, 20 ps, 1.9%; branch 1 at q = (1/7, 1/15, 0), ×4, 14 cm⁻¹, 1.8 km/s, 18 ps, 1.6%; branch 2 at q = (0, 1/15, 1/7), ×4, 17 cm⁻¹, 2.2 km/s, 9.5 ps, 1.3%. The modes nearest Γ also stand for the longer waves that the mesh misses, so their shares, and those of the lowest frequencies, depend on the mesh. The four-phonon rates are sampled at random, so the lifetime and share of a mode that is scattered mostly that way can be far off.", "It would be 34% higher without four-phonon scattering, the same with one isotope of each element, and the same by relaxation times, which treat every collision as resisting the flow. Tunnelling between modes gives 34% of it, or 0.20 W/(m K), which is left out of the shares of the heat above. Our own correction for the longest sound waves, which phono3py's mesh samples poorly, gives 8% of the conductivity. In grains of 100 nm, whose walls scatter every phonon, it is 0.55 W/(m K), or 92% as much. That includes 0.20 W/(m K) of tunnelling, which was calculated again with the walls' scattering added to the modes' widths. Of the heat in those grains, tunnelling aside, half is carried below 37 cm⁻¹ and nine tenths below 101, and the lowest three branches carry 61%. With tunnelling, the conductivity within such a grain is 0.43 W/(m K) along a, 0.83 along b and 0.38 along c. Tunnelling isn't calculated again for the mean values without four-phonon scattering and with one isotope of each element, but is held at 0.20 W/(m K).", "By the fitted force constants, the lowest optical mode at Γ is 36 cm⁻¹, moving the atoms mostly along b, with 54% of its kinetic energy on Te (29% on Te3 and 15% on Te2) and 35% on Cu; and the lowest mode of the waves that double the cell, at q = (1/2, 0, 1/2), is 16 cm⁻¹, with 70% of its kinetic energy on Te (32% on Te3 and 23% on Te2) and 14% on Cu. Under 40 cm⁻¹ the fit can be off by tens of cm⁻¹, and can hide a weak instability. A mode can be low because its atoms are heavy, so these shares needn't show which atom is held most loosely.", "At 600 K its phonons are strongly damped. Heat then also shifts their frequencies, which is left out, and can change the value by a third or more.", "A separate calculation of its harmonic spectrum, by frozen waves, found no imaginary mode at its own wavevectors."]}, "run_times": {"this_property": ["Drawing of randomly displaced supercells: 3 s on 4 vCPUs (Intel Xeon).", "r²SCAN+rVV10 single point, 122 runs (spin-polarised): from 32 s (36 atoms, 18 k-points) to 5.0 min (60 atoms, 40 k-points) on 16 vCPUs, summing to 3.9 h.", "phono3py and FourPhonon, phonon Boltzmann transport with three-phonon scattering and randomly sampled four-phonon processes, after a fit of force constants to given forces (12 atoms, 735 three-phonon q-points): 4.1 min on 16 vCPUs (Intel Xeon).", "Together these used 63 vCPU-hours."]}}